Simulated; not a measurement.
{"formula": "BaBi2US6", "space_group": "R-3", "property": "relaxed structure and formation energy", "method": {"name": "r²SCAN+rVV10", "program": "dft", "known_error": "On compounds of Pa to Cm in our tests, with or without rVV10, it missed over 50 measured formation enthalpies by 0.07 to 0.08 eV per atom and 147 volumes by 2.2% on average. Its competing phases and elements may have used any of our builds. Put on one zero, their energies agreed within 0.13 meV per atom in nine of ten, but about one magnetic run in fifty ended in another state."}, "notes": ["A learned potential took the relaxation's first steps, and DFT finished it. No distortion of lower symmetry was looked for, except any that an order of spins or orbitals brings, so the crystal may be unstable against one.", "The values with spin–orbit coupling rest on a further run, with no atom moved and the spins started along c. All the others leave it out. With Pa to Cm we haven't tested the coupling's effect on the formation energy against measurement, and it can differ much between functionals and between programs.", "The hull is built from a list of measured and predicted phases of these elements, in the same method. Most of those were relaxed by a learned potential and then loosely by DFT, which in a few left the potential's cell as it was.", "In our tests the cohesive energies of Th to Cm missed by up to 1 eV per atom.", "Without spin–orbit coupling, which lowers free atoms of Tl, Pb, Bi and Po, the cohesive energy is too high.", "The formation energy is relative to bcc Ba, rhombohedral Bi, α-U and orthorhombic S₈.", "Our list of phases has no other structure of this formula, so none was compared.", "A partly filled 5f shell has several states in r²SCAN, and a calculation can end in one that is up to 0.1 eV per atom above the lowest, with another gap and another ranking of the magnetic orders.", "The moments on uranium are the spins alone, without the orbital moment, which opposes the spin and is usually as large or larger. The real moments on uranium, and their order, may be quite different, or they may vanish.", "Uranium has no stable isotope, so this crystal is radioactive.", "With spin–orbit coupling a gap in r²SCAN+rVV10 is usually too narrow, so it needn't be nearer the real one than the gap without.", "r²SCAN+rVV10 can choose the wrong magnetic order, or give one to a crystal that really has none."], "caution": "Some of these results are doubtful; see the notes after them.", "structure": {"cell": {"a": 7.489, "c": 19.412}, "sites": [["Ba", "3a", 0, 0, 0], ["Bi", "6c", 0, 0, 0.3184], ["U", "3b", 0, 0, 0.5], ["S", "18f", 0.0007, 0.278, 0.4101]], "relaxed_in": "r²SCAN+rVV10", "before_relaxation": {"source": "a calculated one from the Alexandria database", "space_group": "R-3", "cell": {"a": 7.597, "c": 19.43}, "sites": [["Ba", "3a", 0, 0, 0], ["Bi", "6c", 0, 0, 0.3192], ["U", "3b", 0, 0, 0.5], ["S", "18f", 0.0001, 0.274, 0.4105]]}}, "values": {"formation_energy_eV_per_atom": -1.176, "energy_above_hull_meV_per_atom": 132, "cohesive_energy_eV_per_atom": 4.35, "band_gap_eV": 0.76, "gap_is_direct": false, "least_direct_gap_eV": 0.77, "density_g_per_cm3": 5.21, "volume_Å3_per_atom": 31.43, "magnetic_order": "ferromagnetic", "kind_of_order_is_decided_in_this_method": false, "net_moment_μB_per_formula_unit": 2.0, "formation_energy_with_spin_orbit_eV_per_atom": -1.112, "band_gap_with_spin_orbit_eV": 0.61, "dimensions_of_bonding": 3, "is_polar": false, "nearest_neighbours_Å": {"U–S": 2.71, "Bi–S": 2.74, "Ba–S": 3.11}, "neighbours": {"Ba": "6 S at 3.11 Å [BaS₆ octahedron, angles 81 to 99°]", "Bi": "6 S (3 at 2.74 and 3 at 2.98 Å) [BiS₆ octahedron, angles 81 to 105°]", "U": "6 S at 2.71 Å [US₆ octahedron, angles 83 to 97°]", "S": "1 U at 2.71 Å, 2 Bi at 2.74 and 2.98 Å and 1 Ba at 3.11 Å"}, "shortest_distances_of_other_pairs_Å": {"Bi–U": 3.53}, "lowest_mixture_of_other_formulas": [{"formula": "BaU2S5", "space_group": "P2_1/c", "share_of_atoms": 0.4, "formation_energy_eV_per_atom": -2.038, "structure_is_from": "the Materials Project"}, {"formula": "BaBi2S4", "space_group": "P-6", "share_of_atoms": 0.35, "formation_energy_eV_per_atom": -1.084, "structure_is_from": "the Materials Project"}, {"formula": "Bi2S3", "space_group": "Pnma", "share_of_atoms": 0.25, "formation_energy_eV_per_atom": -0.454, "structure_is_from": "the Materials Project"}], "energy_above_that_mixture_meV_per_atom": 132}, "notes_on_the_results": {"notes": ["Opposed spins lay about as low or lower in the rougher runs, and that order may not have been relaxed in the structure by which parallel spins then gained, so the kind of order isn't decided.", "Through its 6 S, Ba shares edges with 6 Bi, and corners with 6 U. Through its 6 S, Bi shares a face with 1 U, edges with 3 Ba and 3 Bi, and corners with 3 U. Through its 6 S, U shares faces with 2 Bi, and corners with 6 Ba and 6 Bi.", "A distortion to a lower symmetry strains the crystal by up to 0.9% and shifts atoms by up to 0.04 Å, which is averaged out in the structure that is given. Before that averaging, U has 6 S (4 at 2.69 and 2 at 2.76 Å).", "The band gap is indirect, from Γ to the zone-boundary point k = (0, 0.5, 1). Both edges of the gap belong to the majority spin. The least direct gap within one spin lies at the zone-boundary point k = (0, 0.5, 1). r²SCAN puts the filled 5f levels of uranium too high and the empty ones too low, so the real gap may be much wider than r²SCAN's. Here k is in the reciprocal axes of the conventional cell.", "Spin–orbit coupling changes the gap by at most a third, and on average narrows the direct gaps by under a third of the least one, so the bands are taken not to be inverted by it."]}, "run_times": {"relaxation_and_ground_state": ["The learned potential PET-OMat, first guess at the structure, which DFT may not use (10 atoms): 10 s on 4 vCPUs (AMD EPYC).", "r²SCAN+rVV10 single point, 3 runs (10 atoms): from 18 s (162 k-points, light settings) to 24 s (3×3×3 k-mesh, spin-polarised) on 4 vCPUs (Intel Xeon), summing to 64 s.", "r²SCAN+rVV10 single point, 15 runs (spin-polarised): from 12 s (10 atoms, 200 k-points, light settings) to 5.7 min (40 atoms, 100 k-points) on 16 vCPUs, summing to 18 min.", "r²SCAN+rVV10 relaxation, 5 runs (spin-polarised): from 67 s (10 atoms, 5×5×5 k-mesh, 2 steps) to 4.1 min (20 atoms, 32 k-points, 2 steps) on 16 vCPUs, summing to 12 min.", "r²SCAN+rVV10 relaxation, 2 runs (spin-polarised, 12 steps): 84 min (20 atoms, 200 k-points) and 3.0 h (40 atoms, 100 k-points) on 32 vCPUs (Intel Xeon).", "r²SCAN+rVV10 single point (20 atoms, 81 k-points, spin-polarised, light settings): 20 s on 16 vCPUs (AMD EPYC).", "r²SCAN+rVV10 relaxation, with its SCF unconverged, 2 runs (spin-polarised, 6 steps): 39 min (20 atoms, 200 k-points) and 2.0 h (40 atoms, 100 k-points) on 16 vCPUs (Intel Xeon).", "r²SCAN+rVV10 single point with band energies, 3 runs (10 atoms, spin-polarised): from 21 s (48 k-points, bands at 18 k-points) to 50 s (5×5×5 k-mesh, bands at 231 k-points) on 16 vCPUs (Intel Xeon), summing to 1.9 min.", "r²SCAN+rVV10+SOC single point with band energies, 2 runs (10 atoms, 48 k-points): 62 s (bands at 18 k-points) and 64 s (with a search for the band edges over many further k-points) on 16 vCPUs (Intel Xeon).", "Together these used 192 vCPU-hours."]}}